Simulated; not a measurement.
{"formula": "Ag2Zn3Al", "space_group": "C2/m", "property": "orbital make-up of the electronic states", "method": {"name": "r²SCAN, with Löwdin's projections of the states", "program": "our DFT code", "known_error": "In our tests on 61 crystals, our DFT code and VASP agreed within 0.05 eV on a centre and 1 point on a share nine times in ten, but another choice of orbitals often changes a share by 10 to 60% of itself, and typically moves a centre by 0.1 eV, or by 0.3 for an early metal's d and 0.7 for a metal's p."}, "notes": ["Our DFT code projects the states on free atoms' orbitals, made orthogonal by Löwdin's method, and our own script averages over energy, so counts and shares are approximate.", "A shell's centre is the mean energy of the middle 80% of its filled states, over all its element's atoms, and its marks are the means around their 10% and 90% points. Its count includes its share of the bonds, so a formally empty shell has one too.", "In our tests against measurement (in arXiv:1505.05245 and arXiv:2007.11150), r²SCAN put the d states of Zn and Cd 1.6 to 3.2 eV too high.", "Energies are from the Fermi level, and states are counted down to −12 eV, or −17 for Zn 3d and Al 3p. A shell may have gaps between its marks, so its centre is a mean and needn't be a level. Weight in a distant band can pull a mark far out, and the centre too.", "Densities of states are of both spins, and are converged to about 5%, except beside narrow peaks and in dips. Those at the Fermi level are averaged over about 0.1 eV, so beside a steep edge they take in its tail."], "caution": "Some of these results are doubtful; see the notes after them.", "values": {"filled_shells": {"Ag 4d": {"electrons_per_atom": 9.8, "centre_eV": -5.33, "lower_mark_eV": -6.7, "upper_mark_eV": -4.0}, "Zn 3d": {"electrons_per_atom": 10.0, "centre_eV": -7.73, "lower_mark_eV": -8.2, "upper_mark_eV": -7.1}, "Al 3p": {"electrons_per_atom": 2.7, "centre_eV": -4.1, "lower_mark_eV": -8.2, "upper_mark_eV": -0.7}}, "states_at_the_fermi_level_per_eV_per_atom": 0.28, "mean_states_per_eV_per_atom_in_ranges_from_the_fermi_level": {"−1.5 to 0 eV": 0.29, "−0.3 to 0 eV": 0.28, "0 to 0.3 eV": 0.27, "0 to 1.5 eV": 0.27}, "shares_at_the_fermi_level_percent": {"Al 3p": 21, "Ag 4d": 5, "Zn 3d": 1, "the rest": 73}, "states_at_the_fermi_level_per_eV_per_atom_of_its_element": {"Ag 4d": 0.041, "Zn 3d": 0.006, "Al 3p": 0.35}}, "structure": {"cell": {"a": 17.703, "b": 2.899, "c": 7.842, "beta": 106.34}, "sites": [["Ag", "4i", 0.0705, 0, 0.1317], ["Ag", "4i", 0.3054, 0, 0.6291], ["Zn", "4i", 0.0691, 0, 0.7694], ["Zn", "4i", 0.3127, 0, 0.2943], ["Zn", "4i", 0.4449, 0, 0.572], ["Al", "4i", 0.3135, 0, 0.9672]], "relaxed_in": "r²SCAN", "starting_structure": "a calculated one from the Alexandria database"}, "ground_state": {"method": "r²SCAN", "program": "our DFT code", "energy_above_hull_meV_per_atom": 89, "magnetic_order": "none"}, "notes_on_the_results": {"notes": ["Within 1.5 eV of the Fermi level the density of states, per eV and atom and averaged over about 0.1 eV, is highest (0.32) at −1.20 eV. Within 1.5 eV of the Fermi level it is lowest (0.24) at +0.60 eV.", "The rest of the states lies in shells that aren't named, such as most elements' outer s, or in no orbital, as between the atoms. At the Fermi level it is so large that the named shells are a poor description. Most metals' empty p shells aren't projected on, so their neighbours' counts and shares take in part of that weight."]}, "run_times": {"this_property": ["Our DFT code, r²SCAN single point with density of states (12 atoms, 720 k-points, 4,761-point k-mesh for the density of states): 1.9 min on 16 vCPUs (Intel Xeon)."]}}